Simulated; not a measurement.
{"formula": "Sr3In3Sn", "space_group": "C2/m", "property": "relaxed structure and formation energy", "method": {"name": "r²SCAN", "program": "dft", "known_error": "On alloys and other crystals with few anions or none in our tests, it missed measured formation enthalpies by 0.05 eV per atom and volumes by 1.5% on average. Its competing phases and elements may have used any of our builds. Put on one zero, their energies agreed within 0.13 meV per atom in nine of ten, but about one magnetic run in fifty ended in another state."}, "notes": ["A learned potential took the relaxation's first steps, and DFT finished it. No distortion of lower symmetry was looked for, except any that an order of spins or orbitals brings, so the crystal may be unstable against one.", "The values with spin–orbit coupling rest on a further run, with no atom moved. All the others leave it out.", "The hull is built from a list of measured and predicted phases of these elements, in the same method. Most of those were relaxed by a learned potential and then loosely by DFT, which in a few left the potential's cell as it was.", "The states at the Fermi level are averaged over about 0.1 eV.", "A label such as Sr1 counts that element's sites, in the structure's order.", "The formation energy is relative to fcc Sr (ferromagnetic in r²SCAN, unlike the real metal; the moments lower that metal by about 8 meV per Sr atom), tetragonal In and grey Sn.", "Our list of phases has no other structure of this formula, so none was compared.", "r²SCAN puts grey tin, the reference for Sn, about 0.1 eV per atom too far below white tin, the metal (against the real difference in Mehl et al., arXiv:2010.07168). So a metal's formation energy can be about 0.1 eV too high for each Sn atom, as our fit to measured intermetallics also finds, with a wide scatter. That changes its energy above the hull only where elemental Sn is a competing phase."], "structure": {"cell": {"a": 12.165, "b": 4.952, "c": 16.513, "beta": 108.88}, "sites": [["Sr", "4i", 0.0212, 0, 0.3776], ["Sr", "4i", 0.1077, 0, 0.9254], ["Sr", "4i", 0.2358, 0, 0.2262], ["In", "4i", 0.3623, 0, 0.4664], ["In", "4i", 0.3939, 0, 0.9231], ["In", "4i", 0.4772, 0, 0.7724], ["Sn", "4i", 0.2681, 0, 0.6151]], "relaxed_in": "r²SCAN", "before_relaxation": {"source": "a calculated one from the Alexandria database", "space_group": "C2/m", "cell": {"a": 12.371, "b": 4.845, "c": 16.732, "beta": 108.13}, "sites": [["Sr", "4i", 0.0172, 0, 0.3789], ["Sr", "4i", 0.111, 0, 0.9259], ["Sr", "4i", 0.2357, 0, 0.2284], ["In", "4i", 0.3576, 0, 0.4663], ["In", "4i", 0.3934, 0, 0.9225], ["In", "4i", 0.4841, 0, 0.7732], ["Sn", "4i", 0.272, 0, 0.6204]]}}, "values": {"formation_energy_eV_per_atom": -0.577, "energy_above_hull_meV_per_atom": 99, "cohesive_energy_eV_per_atom": 2.84, "band_gap_eV": 0.0, "states_at_fermi_level_per_eV_per_atom": 0.42, "unenhanced_sommerfeld_coefficient_mJ_per_K2_per_mol_of_atoms": 1.0, "density_g_per_cm3": 5.12, "volume_Å3_per_atom": 33.62, "magnetic_order": "none", "formation_energy_with_spin_orbit_eV_per_atom": -0.581, "band_gap_with_spin_orbit_eV": 0.0, "states_at_fermi_level_with_spin_orbit_per_eV_per_atom": 0.42, "dimensions_of_bonding": 3, "is_polar": false, "nearest_neighbours_Å": {"In–In": 2.98, "In–Sn": 2.99, "Sr–In": 3.48}, "neighbours": {"Sr1": "7 In at 3.51 to 3.93 Å, 3 Sn (2 at 3.54 and 1 at 3.56 Å) and 4 Sr (1 at 4.16, 1 at 4.24 and 2 at 4.34 Å) [1 more Sn at 4.10 Å]", "Sr2": "7 In at 3.49 to 3.58 Å and 6 Sr at 4.12 to 4.37 Å", "Sr3": "6 In at 3.48 to 3.76 Å, 2 Sn at 3.62 Å and 6 Sr at 4.12 to 4.37 Å", "In1": "3 Sn (2 at 3.01 and 1 at 3.03 Å), 1 In at 3.17 Å and 6 Sr at 3.52 to 3.93 Å", "In2": "2 In at 2.98 Å (106° apart) and 7 Sr (3 at 3.49, 2 at 3.52 and 2 at 3.58 Å)", "In3": "1 In at 2.98 Å, 1 Sn at 2.99 Å (In–In–Sn 108°) and 7 Sr at 3.48 to 3.59 Å", "Sn": "4 In (1 at 2.99, 2 at 3.01 and 1 at 3.03 Å) and 5 Sr (2 at 3.54, 1 at 3.56 and 2 at 3.62 Å) [1 more Sr at 4.10 Å]"}, "lowest_mixture_of_other_formulas": [{"formula": "SrIn2", "space_group": "P6_3/mmc", "share_of_atoms": 0.6, "formation_energy_eV_per_atom": -0.621, "structure_is_from": "the Materials Project"}, {"formula": "Sr4InSn3", "space_group": "Pmm2", "share_of_atoms": 0.229, "formation_energy_eV_per_atom": -0.761, "structure_is_by_analogy": true}, {"formula": "Sr2Sn", "space_group": "Pnma", "share_of_atoms": 0.171, "formation_energy_eV_per_atom": -0.753, "structure_is_from": "the Materials Project"}], "energy_above_that_mixture_meV_per_atom": 99}, "notes_on_the_results": {"notes": ["No moments survive from a start with parallel spins."]}, "run_times": {"relaxation_and_ground_state": ["The learned potential PET-MAD, first guess at the structure, which DFT may not use (14 atoms): 16 s on 4 vCPUs (AMD EPYC).", "r²SCAN single point, 2 runs (14 atoms): 17 s (80 k-points, light settings) and 24 s (25 k-points, spin-polarised) on 4 vCPUs (AMD EPYC).", "r²SCAN single point, 2 runs (14 atoms): 15 s (225 k-points) and 16 s (80 k-points, spin-polarised, light settings) on 16 vCPUs (AMD EPYC).", "r²SCAN relaxation (14 atoms, 108 k-points, 7 steps): 26 s on 16 vCPUs (AMD EPYC).", "r²SCAN single point with band energies (14 atoms, 120 k-points, bands at 144 k-points): 30 s on 16 vCPUs (AMD EPYC).", "r²SCAN single point with density of states (14 atoms, 54 k-points, 432-point k-mesh for the density of states): 20 s on 16 vCPUs (AMD EPYC).", "r²SCAN+SOC single point with density of states (14 atoms, 54 k-points, 432-point k-mesh for the density of states): 72 s on 16 vCPUs (AMD EPYC).", "Together these used 52 vCPU-minutes."]}}